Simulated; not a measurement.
{"formula": "Tm2O2S", "space_group": "P-3m1", "property": "elastic stiffness", "method": {"name": "r²SCAN, from the stresses under strains of about 1% with the atoms relaxed, at 0 K", "program": "our DFT code", "known_error": "In our tests of r²SCAN on semiconductors and insulators without moments, the bulk modulus was typically 6% from the measured one (167 crystals), and the shear modulus 4%, mostly too high (57)."}, "notes": ["The constants are the independent ones, in Voigt's notation, with x along a and y in the plane of a and b.", "The first three moduli are a polycrystal's, as Hill's means of Reuss's and Voigt's bounds, and they give the sound speeds and the Debye temperature. The hydrostatic bulk modulus is a single crystal's, in the limit of zero pressure. The minimum conductivity is Cahill's estimate of what vibrations alone would carry in the same solid fully disordered, at high temperature, and isn't the crystal's.", "An elastically stable crystal can still have unstable vibrations.", "With 4f held in the core, any softening from those electrons' order or their response to a strain is left out. In our tests on 19 such crystals of trivalent lanthanides, eight of them elements, the bulk modulus was typically 4% from the measured one.", "The remaining notes are on the crystal's structure and ground state.", "Tm is calculated as trivalent, with its 4f electrons held in the core, so their moment and levels are left out. Its PAW file is pslibrary's, regenerated with an added f projector that was set by agreement with VASP.", "Tm's empty 4f level may really lie below the conduction band, and narrow the gap.", "The gap in r²SCAN is usually too narrow, unless a real 4f level lies inside it."], "caution": "The crystal's structure or ground state is in some doubt; see the notes after the results.", "values": {"bulk_modulus_GPa": 139, "shear_modulus_GPa": 78.1, "young_modulus_GPa": 197, "poisson_ratio": 0.26, "elastically_stable": true, "elastic_constants_GPa": {"C11": 237, "C12": 101, "C13": 85.2, "C33": 234, "C44": 91.1, "C14": 7.4}, "density_g_per_cm3": 8.61, "hydrostatic_bulk_modulus_GPa": 139, "bulk_modulus_bounds_GPa": [139, 139], "shear_modulus_bounds_GPa": [77.1, 79.0], "universal_anisotropy_index": 0.13, "bulk_over_shear_modulus": 1.78, "young_moduli_along_x_y_z_GPa": [181, 181, 191], "linear_compressibilities_along_x_y_z_per_TPa": [2.3, 2.3, 2.6], "longitudinal_sound_speed_km_per_s": 5.31, "transverse_sound_speed_km_per_s": 3.01, "mean_sound_speed_km_per_s": 3.35, "debye_temperature_K": 400, "minimum_lattice_thermal_conductivity_W_per_m_K": 1.0}, "measured": ["Measured: density 8.59 g/cm³ (X-ray)."], "structure": {"cell": {"a": 3.714, "c": 6.49}, "sites": [["Tm", "2d", "1/3", "2/3", 0.284], ["O", "2d", "1/3", "2/3", 0.6289], ["S", "1a", 0, 0, 0]], "relaxed_in": "r²SCAN", "starting_structure": "a measured one from the Crystallography Open Database"}, "ground_state": {"method": "r²SCAN", "program": "our DFT code", "energy_above_hull_meV_per_atom": 0, "magnetic_order_without_4f_moments": "none"}, "notes_on_the_results": {"notes": ["The remaining notes are on the crystal's structure and ground state.", "Learned potentials relaxed some other structures of this formula and put them higher, and DFT didn't calculate them, so one may still be lower."]}, "run_times": {"this_property": ["Our DFT code, r²SCAN relaxation in a fixed cell for the elastic constants, 4 runs (5 atoms, 288 k-points, 4 steps): 14 to 23 s each on 4 vCPUs (AMD EPYC), summing to 66 s."]}}